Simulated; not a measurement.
{"formula": "Ba3Sr7Ca2", "space_group": "Cmmm", "property": "electric field gradients and quadrupole couplings", "method": {"name": "r²SCAN", "program": "dft", "known_error": "In our tests on 74 crystals, none a known magnet or with a U, 83 quadrupole couplings lay typically 10% from the measured ones, but small ones can be far off, and in four salts with nearly degenerate d orbitals Fe's Mössbauer splittings were mostly 1.6 to 3 times too large."}, "notes": ["The gradients are those of the magnetic state, whose order, uneven filling of the orbitals or slight distortion can give a site a gradient or an asymmetry that the structure's symmetry forbids."], "caution": "Some of these results are doubtful; see the notes after them.", "values": {"sites": null}, "structure": {"cell": {"a": 7.014, "b": 45.491, "c": 4.34}, "sites": [["Ba", "2a", 0, 0, 0], ["Ba", "4i", 0, 0.1809, 0], ["Sr", "2c", 0.5, 0, 0.5], ["Sr", "4i", 0, 0.4269, 0], ["Sr", "4j", 0, 0.0915, 0.5], ["Sr", "4j", 0, 0.27, 0.5], ["Ca", "4j", 0, 0.3541, 0.5]], "relaxed_in": "r²SCAN", "starting_structure": "a calculated one from the Alexandria database"}, "ground_state": {"method": "r²SCAN", "program": "dft", "energy_above_hull_meV_per_atom": 60, "magnetic_order": "ferromagnetic", "kind_of_order_is_decided_in_this_method": false}, "notes_on_the_results": {"notes": ["The gradients are for atoms at rest. Vzz is the tensor's principal value of largest size, in 10²¹ V/m², and η its asymmetry. C_Q is the size of eQVzz/h, for ¹³⁷Ba, which has spin 3/2 and Q = +236 mb (Stone, IAEA, INDC(NDS)-0833, 2021). A site's number counts its element's sites in the structure's order. None is given as a value, since a gradient at Ba didn't settle.", "The gradient at Ba1 didn't settle, since its Vzz of about −5.44 changes by 4.03 on a coarser mesh of k-points.", "The gradient at Ba2 didn't settle, since its Vzz of about −1.73 changes by 4.62 on a coarser mesh of k-points.", "Vzz at other sites: Sr1 −1.76, Sr2 −1.45, Sr3 −0.56, Sr4 −1.27 (with η = 0.91, so of unsure sign), Ca +1.07 (with η = 0.81, so of unsure sign). Vzz at Sr and Ca is unsure, since it changes much with the k-points.", "At another element's site that isn't called unsure, a coarser mesh of k-points may change the gradient by up to a quarter, or by 0.04 × 10²¹ V/m² where it is small.", "The remaining notes are on the crystal's structure and ground state.", "The magnetic order is undecided, since a rougher run with opposed spins, which are slight within the atomic spheres, ended near or below parallel spins and wasn't followed up. DFT often gives a metal weak moments that the real one lacks, so this one's may not be real."]}, "run_times": {"this_property": ["r²SCAN single point with electric field gradients, 2 runs (12 atoms, spin-polarised): 4.2 min (144 k-points) and 53 min (280 k-points) on 16 vCPUs (AMD EPYC)."]}}